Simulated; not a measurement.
{"formula": "C18H12O4S4", "space_group": "P-1", "property": "band gap", "method": {"name": "HSE06, without phonons or spin–orbit coupling, but for the values that name the coupling", "program": "dft", "known_error": ""}, "notes": ["Coordinates of k are in the reciprocal axes of the conventional cell."], "values": {"band_gap_eV": 2.97, "gap_type": "indirect", "valence_top_at": "zone-boundary point k = (0.5, 0.5, 0.5)", "conduction_bottom_at": "zone-boundary point k = (0.5, 0, −0.5)", "least_direct_gap_eV": 3.17, "least_direct_gap_at": "zone-boundary point k = (0.5, 0.5, 0.5)", "band_gap_with_spin_orbit_eV": 2.97}, "structure": {"cell": {"a": 6.011, "b": 7.167, "c": 10.458, "alpha": 73.2, "beta": 86.38, "gamma": 69.71}, "sites": [["C", "2i", 0.0399, 0.395, 0.1778], ["C", "2i", 0.0604, 0.1825, 0.2089], ["C", "2i", 0.0947, 0.8907, 0.852], ["C", "2i", 0.2128, 0.4248, 0.2395], ["C", "2i", 0.2533, 0.0522, 0.2957], ["C", "2i", 0.3387, 0.8314, 0.3635], ["C", "2i", 0.3976, 0.4935, 0.5339], ["C", "2i", 0.4186, 0.7835, 1.0033], ["C", "2i", 0.4297, 0.3006, 0.6296], ["H", "2i", 0.0949, 0.4796, 0.8898], ["H", "2i", 0.2359, 0.5702, 0.2327], ["H", "2i", 0.2929, 0.2561, 0.6898], ["H", "2i", 0.3193, 0.8814, 0.0648], ["H", "2i", 0.4637, 0.3638, 0.935], ["H", "2i", 0.482, 0.1364, 0.0689], ["O", "2i", 0.0776, 0.0709, 0.8338], ["O", "2i", 0.2595, 0.7305, 0.9353], ["S", "2i", 0.161, 0.7201, 0.4763], ["S", "2i", 0.4019, 0.1951, 0.3363]], "relaxed_in": "r²SCAN+rVV10", "starting_structure": "a measured one from the Crystallography Open Database"}, "ground_state": {"method": "r²SCAN+rVV10", "program": "dft", "energy_above_hull_meV_per_atom": 232, "band_gap_eV": 2.34, "magnetic_order": "none"}, "notes_on_the_results": {"notes": ["Spin–orbit coupling doesn't change the gap in r²SCAN on this structure, and so is taken not to change HSE06's."]}, "run_times": {"this_property": ["HSE06 single point with band energies (38 atoms, 24 k-points, bands at 6 k-points): 40 s on 16 vCPUs (Intel Xeon).", "r²SCAN single point, 2 runs (38 atoms): 7 s (24 k-points) and 24 s (120 k-points) on 16 vCPUs (Intel Xeon).", "r²SCAN single point with band energies, 3 runs (38 atoms, 24 k-points): from 11 s (bands at 15 k-points) to 26 s (bands at 103 k-points) on 16 vCPUs (Intel Xeon), summing to 51 s.", "r²SCAN+SOC single point with band energies (38 atoms, 24 k-points, with a search for the band edges over many further k-points): 18 s on 16 vCPUs (Intel Xeon).", "Together these used 37 vCPU-minutes.", "Of these, the runs added for a study of the band edges with spin–orbit coupling (methods run: r²SCAN, r²SCAN+SOC) used 27 vCPU-minutes.", "A calculation may also rest on runs that weren't added for it."]}}